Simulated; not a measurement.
{"material": "amorphous Ta₀.₅Y₀.₅O₁.₄₅N₀.₃₆ on 4H-SiC", "family": "amorphous insulators on GaN and silicon carbide", "design": {"channel": "4H-SiC", "host": "Ta", "guest": "Y", "share": 0.5, "nitrogen": 0.2}, "what": "band alignment of amorphous Ta₀.₅Y₀.₅O₁.₄₅N₀.₃₆ on 4H-SiC(0001)", "method": "The line-up is the mean of 10 stacks in r²SCAN, and the insulator's edges are the median of 6 vibrating cells in dielectric-dependent PBE0. All were quenched with the learned potential PET-MAD. The channel's edges are HSE06's, with spin–orbit coupling. The code is our DFT code, but for the channel's lattice and spin–orbit shift and the permittivity, which are VASP's. The interfaces are abrupt, with no interlayer. A stack has a gap if r²SCAN gives it over 0.3 eV at its one k-point. The others are averaged in, and the barriers are unsound if they are the majority. The optical permittivity is from r²SCAN in VASP.", "check_against_measurements": {"summary": "Barriers for holes were compared with 18 photoemission values from three groups, mostly of simple oxides on GaN. A change of insulator within one group's values was 0.63 eV off, against 1.03 eV for predicting no change, but among the metal oxides alone it was hardly better than predicting no change. Barriers for electrons failed the same check (1.6 eV off, no better than no change), and oxynitrides, the interface's own dipole and the other properties are unchecked.", "properties": {"barrier for holes": {"bar": "missed, with an error in a change of 0.63 eV, where 0.5 was allowed and predicting no change gives 1.03", "least_change_taken_as_resolved": "0.65 eV"}}, "failed": {"barrier for electrons": "an error in a change of 1.63 eV, against a bar of 0.50 and 1.60 for predicting no change"}}, "known_limit": "Against 12 measured cases on GaN and SiC, ten of this method's conduction edges were within about 0.8 eV, as often high as low. MgO's was about 3 eV too low, and that of an oxide of Al and Ti 1.5 eV too high. So a change in the barrier for electrons between insulators was no better than predicting none.", "caveats": ["By our own rule, a cell is partly crystallised if its cations' strongest Bragg peak is over half a perfect crystal's. Glassy ones have 0.15 to 0.4 of it, and some lie between.", "The hybrid's gaps of these glasses can miss those of real films by about 2 eV either way. Silica's is 9.9 eV against a measured 8.9 (Afanas'ev and Stesmans, 2000), and MgO's barriers on GaN are 2.3 eV for holes and 0.1 for electrons, against a measured 1.2 and 2.8 (Supardan and colleagues, 2019)."], "percent_of_stacks_with_a_gap": 100.0, "channel_gap_ev": 3.137, "values": {"electron_barrier_ev": 0.014, "hole_barrier_ev": 1.499, "insulator_gap_ev": 4.65, "density_g_cm3": 6.73, "optical_permittivity": 4.47}, "standard_errors_of_sampling": {"electron_barrier_ev": 0.156, "hole_barrier_ev": 0.158, "insulator_gap_ev": 0.183, "density_g_cm3": 0.116, "optical_permittivity": 0.072}, "partly_crystallised_but_counted_with_the_rest": {"stacks": "1 of 10", "cells_of_the_glass": "1 of 6"}, "definitions": "The barrier for holes is the channel's valence edge less the insulator's, and that for electrons is the insulator's conduction edge less the channel's. By our own rule, the glass's valence edge passes over one filled level for every 20 anions, which in oxides usually puts it 0.2 to 0.7 eV under the highest, and with nitrogen can put it further. Its conduction edge passes over up to as many empty levels that are spread over fewer than ten atoms.", "run_times": ["r²SCAN and HSE06 on the channel's crystal in our DFT code (8 atoms): 8 s on 16 vCPUs (Intel Xeon).", "melt, quench and vibrations of the glass with PET-MAD, 6 runs (96 atoms): 1,763 to 1,909 s each on 4 vCPUs (AMD EPYC).", "r²SCAN relaxation of the glass in our DFT code, 6 runs (96 atoms): 224 to 986 s each on 16 vCPUs (Intel Xeon).", "levels of the glass in our DFT code, once with HSE06 and twice with dielectric-dependent PBE0, 6 runs (96 atoms): 315 to 488 s each on 16 vCPUs (Intel Xeon).", "melt and quench of the insulator on the channel with PET-MAD, 10 runs (269 atoms): 802 to 1,471 s each on 16 vCPUs (AMD EPYC, Intel Xeon).", "r²SCAN relaxation of the stack in our DFT code, 10 runs (365 atoms): 210 to 545 s each on 16 vCPUs (Intel Xeon)."]}